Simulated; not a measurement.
{"formula": "Cu2Zn3(AsO4)4", "space_group": "P1", "property": "orbital make-up of the electronic states", "method": {"name": "r²SCAN, with Löwdin's projections of the states", "program": "our DFT code", "known_error": "In our tests on 61 crystals, our DFT code and VASP agreed within 0.05 eV on a centre and 1 point on a share nine times in ten, but another choice of orbitals often changes a share by 10 to 60% of itself, and typically moves a centre by 0.1 eV, or by 0.3 for an early metal's d and 0.7 for a metal's p."}, "notes": ["Our DFT code projects the states on free atoms' orbitals, made orthogonal by Löwdin's method, and our own script averages over energy, so counts and shares are approximate.", "A shell's centre is the mean energy of the middle 80% of its filled states, over all its element's atoms, and its marks are the means around their 10% and 90% points. Its count includes its share of the bonds, so a formally empty shell has one too.", "What a shell has below the lowest energy that is counted, as in the 2s bands of N, O and F, is left out, so its count can be short.", "In our tests against measurement (in arXiv:1505.05245 and arXiv:2007.11150), r²SCAN put the d states of Zn and Cd 1.6 to 3.2 eV too high.", "Energies are from the valence-band top, and states are counted down to −12 eV, or −17 for Zn 3d and As 4s. A shell may have gaps between its marks, so its centre is a mean and needn't be a level. Weight in a distant band can pull a mark far out, and the centre too.", "The shares of the highest filled and the lowest empty state are means over any states that are degenerate with them. Those within 0.3 eV can differ, since a flatter band nearby can outweigh that state.", "The rest of the states lies in shells that aren't named, such as most elements' outer s, or in no orbital, as between the atoms. Most metals' empty p shells aren't projected on, so their neighbours' counts and shares take in part of that weight.", "The remaining notes are on the crystal's structure and ground state.", "The gap of an oxide of Zn, Cd, In or tetravalent Sn in r²SCAN is often half the real one."], "structure": {"cell": {"a": 5.305, "b": 6.887, "c": 9.246, "alpha": 81.32, "beta": 79.68, "gamma": 69.6}, "sites": [["Cu", "1a", 0, 0, 0], ["Cu", "1a", 0.4807, 0.0022, 0.4871], ["Zn", "1a", 0.1139, 0.6868, 0.6529], ["Zn", "1a", 0.3837, 0.312, 0.8619], ["Zn", "1a", 0.8445, 0.3523, 0.3469], ["As", "1a", 0.0269, 0.7853, 0.3188], ["As", "1a", 0.4658, 0.2244, 0.177], ["As", "1a", 0.5567, 0.7787, 0.8082], ["As", "1a", 0.9759, 0.2283, 0.676], ["O", "1a", 0.1742, 0.9923, 0.6145], ["O", "1a", 0.1858, 0.8635, 0.1523], ["O", "1a", 0.1822, 0.362, 0.6911], ["O", "1a", 0.251, 0.692, 0.4397], ["O", "1a", 0.228, 0.3299, 0.0648], ["O", "1a", 0.2771, 0.1634, 0.3411], ["O", "1a", 0.3294, 0.9954, 0.885], ["O", "1a", 0.3991, 0.6096, 0.7958], ["O", "1a", 0.6256, 0.3865, 0.1941], ["O", "1a", 0.6848, 0.8581, 0.6299], ["O", "1a", 0.6809, -0.0019, 0.1037], ["O", "1a", 0.7478, 0.3511, 0.564], ["O", "1a", 0.7911, 0.0224, 0.3759], ["O", "1a", 0.8045, 0.1705, 0.8451], ["O", "1a", 0.855, 0.6322, 0.3067], ["O", "1a", 0.859, 0.6894, 0.8646]], "relaxed_in": "r²SCAN", "starting_structure": "a calculated one from the Alexandria database"}, "values": {"filled_shells": {"Cu 3d": {"electrons_per_atom": 9.0, "centre_eV": -2.86, "lower_mark_eV": -5.5, "upper_mark_eV": -1.1}, "Zn 3d": {"electrons_per_atom": 9.9, "centre_eV": -4.16, "lower_mark_eV": -5.4, "upper_mark_eV": -2.2}, "As 4s": {"electrons_per_atom": 0.5, "centre_eV": -8.74, "lower_mark_eV": -9.4, "upper_mark_eV": -5.6}, "As 4p": {"electrons_per_atom": 1.2, "centre_eV": -4.82, "lower_mark_eV": -6.5, "upper_mark_eV": -2.0}, "O 2p": {"electrons_per_atom": 5.0, "centre_eV": -2.76, "lower_mark_eV": -6.5, "upper_mark_eV": -0.5}}, "shares_within_0.3_eV_of_the_valence_band_top_percent": {"O 2p": 89, "Zn 3d": 5, "Cu 3d": 3, "the rest": 2}, "shares_within_0.3_eV_of_the_conduction_band_bottom_percent": {"O 2p": 55, "Cu 3d": 38, "As 4p": 1, "Zn 3d": 1, "the rest": 5}, "shares_of_the_highest_filled_state_percent": {"O 2p": 90, "Zn 3d": 5, "Cu 3d": 3, "the rest": 2}, "shares_of_the_lowest_empty_state_percent": {"O 2p": 52, "Cu 3d": 40, "As 4p": 1, "the rest": 6}}, "ground_state": {"method": "r²SCAN", "program": "our DFT code", "energy_above_hull_meV_per_atom": 90, "magnetic_order": "none"}, "run_times": {"this_property": ["Our DFT code, r²SCAN single point with density of states (25 atoms, 120 k-points, 594-point k-mesh for the density of states): 5.8 min on 16 vCPUs (Intel Xeon)."]}}